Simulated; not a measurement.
{"formula": "Fe7Ge3", "space_group": "C2/m", "property": "magnetic moments under pressure", "method": {"name": "r²SCAN, from cells of slightly less and more volume with the shape and atoms relaxed, at 0 K", "program": "dft", "known_error": "In our tests of r²SCAN on three strongly magnetic metals, the net moment's fall with pressure was within 12% of the measured one in two of them, but three times too small in YFe₂, and in 29 crystals whose d ln m/d ln V was 1 or more, another meta-GGA found no magnetic order in half, and typically differed by a factor of two in the rest."}, "notes": ["The remaining notes are on the crystal's structure and ground state.", "r²SCAN puts the magnetic metals Cr, Fe and Co too low in energy beside many of their compounds, so one that has been made can seem unstable, most of all where that element is among its competing phases.", "r²SCAN can give a metal moments that are too large, or that the real one lacks, and can choose the wrong order."], "caution": "The crystal's structure or ground state is in some doubt; see the notes after the results.", "values": {"log_moment_slope_with_log_volume": 0.7, "hydrostatic_bulk_modulus_GPa": 142}, "structure": {"cell": {"a": 13.385, "b": 3.663, "c": 5.261, "beta": 103.15}, "sites": [["Fe", "2a", 0, 0, 0], ["Fe", "4i", 0.1992, 0, 0.6162], ["Fe", "4i", 0.4031, 0, 0.69], ["Fe", "4i", 0.3974, 0, 0.1846], ["Ge", "2c", 0, 0, 0.5], ["Ge", "4i", 0.1944, 0, 0.1306]], "relaxed_in": "r²SCAN", "starting_structure": "a calculated one from the Alexandria database"}, "ground_state": {"method": "r²SCAN", "program": "dft", "energy_above_hull_meV_per_atom": 61, "magnetic_order": "ferromagnetic"}, "notes_on_the_results": {"notes": ["With 2% less and more volume (steps of 0.02 in ln V), and the shape and atoms relaxed, in the same magnetic order, the pressure changes by +3.02 and −2.67 GPa, which is a bulk modulus of 142 GPa. Each 1% of volume changes a by 0.31%, b by 0.30% and c by 0.39%, and the angles too.", "The integral of the spin density's size, which is 2.04 μB per atom, changes by −1.38% when squeezed and by +1.41% when stretched, so d ln m/d ln V is 0.70. The net moment changes by −0.243 and +0.267 μB per formula unit.", "The remaining notes are on the crystal's structure and ground state.", "The crystal's relaxation moved far from the starting structure."]}, "run_times": {"this_property": ["r²SCAN relaxation in a fixed cell, 9 runs (10 atoms, 768 k-points, spin-polarised): from 25 s (1 step) to 58 s (3 steps) on 16 vCPUs (AMD EPYC), summing to 6.1 min."]}}